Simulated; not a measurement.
{"formula": "YMg5Sn6", "space_group": "C2/m", "property": "Bader charges", "method": {"name": "r²SCAN, with Bader's analysis of the density", "program": "our DFT code", "known_error": "In our tests on over 100 crystals, our DFT code's and VASP's mean charges of an element differed by 0.01 e in the median, and by about 0.3 e at most, in perchlorates, where our DFT code's match a calculation with all the electrons."}, "notes": ["Sites are numbered by element in the order of the structure's list, and are given only where an element's atoms differ by 0.05 e or more.", "A Bader charge is not an oxidation state: in a salt it's usually smaller, and in an alloy it also counts how the atoms share the space.", "Our own script averages the atoms' charges, and gives any maximum of the density on a bond between two like atoms of a non-metal or metalloid to those atoms.", "Electrons between the atoms, as in an electride, count as an atom's unless the density has a maximum there.", "The values leave out spin–orbit coupling.", "The remaining notes are on the crystal's structure and ground state.", "r²SCAN puts grey tin, the reference for Sn, about 0.1 eV per atom too far below white tin, the metal (against the real difference in Mehl et al., arXiv:2010.07168). So a metal's formation energy can be about 0.1 eV too high for each Sn atom, as our fit to measured intermetallics also finds, with a wide scatter. That changes its energy above the hull only where elemental Sn is a competing phase."], "values": {"mean_charges_e": {"Y": 1.49, "Mg": 1.47, "Sn": -1.48}, "charges_of_unlike_sites_e": {"Mg1": 1.5, "Mg2": 1.44, "Mg3": 1.49, "Sn1": -1.53, "Sn2": -1.45}, "mean_basin_volumes_Å3": {"Y": 18.1, "Mg": 8.0, "Sn": 39.8}}, "structure": {"cell": {"a": 9.316, "b": 10.479, "c": 6.216, "beta": 102.15}, "sites": [["Y", "2a", 0, 0, 0], ["Mg", "2d", 0, 0.5, 0.5], ["Mg", "4g", 0, 0.3371, 0], ["Mg", "4h", 0, 0.1642, 0.5], ["Sn", "4i", 0.2548, 0, 0.742], ["Sn", "8j", 0.2447, 0.328, 0.7334]], "relaxed_in": "r²SCAN", "starting_structure": "a calculated one from the Alexandria database"}, "ground_state": {"method": "r²SCAN", "program": "our DFT code", "energy_above_hull_meV_per_atom": 147, "magnetic_order": "none"}, "run_times": {"this_property": ["Our DFT code, r²SCAN single point with Bader charges (12 atoms, 288 k-points): 21 s on 16 vCPUs (Intel Xeon)."]}}